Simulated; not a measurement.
{"formula": "In15SnBi4", "space_group": "P4/mmm", "property": "relaxed structure and formation energy", "method": {"name": "r²SCAN+rVV10", "program": "dft"}, "notes": ["A learned potential took the relaxation's first steps, and DFT finished it. No distortion of lower symmetry was looked for, except any that an order of spins or orbitals brings, so the crystal may be unstable against one.", "The values with spin–orbit coupling rest on a further run, with no atom moved. All the others leave it out.", "The hull is built from a list of measured and predicted phases of these elements, in the same method. Most of those were relaxed by a learned potential and then loosely by DFT, which in a few left the potential's cell as it was.", "Without spin–orbit coupling, which lowers free atoms of Tl, Pb, Bi and Po, the cohesive energy is too high.", "The states at the Fermi level are averaged over about 0.1 eV.", "A label such as In1 counts that element's sites, in the structure's order.", "The formation energy is relative to fcc In, grey Sn and rhombohedral Bi.", "Our list of phases has no other structure of this formula, so none was compared."], "structure": {"cell": {"a": 5.031, "c": 21.545}, "sites": [["In", "1a", 0, 0, 0], ["In", "2e", 0, 0.5, 0.5], ["In", "2g", 0, 0, 0.1983], ["In", "2g", 0, 0, 0.3993], ["In", "4i", 0, 0.5, 0.0959], ["In", "4i", 0, 0.5, 0.2978], ["Sn", "1c", 0.5, 0.5, 0], ["Bi", "2h", 0.5, 0.5, 0.1952], ["Bi", "2h", 0.5, 0.5, 0.3984]], "relaxed_in": "r²SCAN+rVV10", "before_relaxation": {"source": "a calculated one from the Alexandria database", "space_group": "P4/mmm", "cell": {"a": 5.048, "c": 22.439}, "sites": [["In", "1a", 0, 0, 0], ["In", "2e", 0, 0.5, 0.5], ["In", "2g", 0, 0, 0.1969], ["In", "2g", 0, 0, 0.3986], ["In", "4i", 0, 0.5, 0.0955], ["In", "4i", 0, 0.5, 0.2964], ["Sn", "1c", 0.5, 0.5, 0], ["Bi", "2h", 0.5, 0.5, 0.1943], ["Bi", "2h", 0.5, 0.5, 0.3975]]}}, "values": {"formation_energy_eV_per_atom": 0.038, "energy_above_hull_meV_per_atom": 54, "cohesive_energy_eV_per_atom": 2.63, "band_gap_eV": 0.0, "states_at_fermi_level_per_eV_per_atom": 0.43, "unenhanced_sommerfeld_coefficient_mJ_per_K2_per_mol_of_atoms": 1.01, "density_g_per_cm3": 8.15, "volume_Å3_per_atom": 27.26, "magnetic_order": "none", "formation_energy_with_spin_orbit_eV_per_atom": 0.037, "band_gap_with_spin_orbit_eV": 0.0, "states_at_fermi_level_with_spin_orbit_per_eV_per_atom": 0.43, "dimensions_of_bonding": 3, "is_polar": false, "nearest_neighbours_Å": {"In–In": 3.26, "In–Sn": 3.26, "In–Bi": 3.3}, "neighbours": {"In1": "8 In at 3.26 Å and 4 Sn at 3.56 Å [cuboctahedron]", "In2 and In6": "8 In at 3.30 to 3.56 Å and 4 Bi at 3.32 to 3.35 Å [cuboctahedron]", "In3 and In4": "8 In at 3.30 to 3.35 Å and 4 Bi at 3.56 Å [cuboctahedron]", "In5": "8 In (2 at 3.26, 2 at 3.35 and 4 at 3.56 Å), 2 Sn at 3.26 Å and 2 Bi at 3.30 Å [cuboctahedron]", "Sn": "12 In (8 at 3.26 and 4 at 3.56 Å) [cuboctahedron]", "Bi1 and Bi2": "12 In at 3.30 to 3.56 Å [cuboctahedron]"}, "lowest_mixture_of_other_formulas": [{"formula": "In", "share_of_atoms": 0.55}, {"formula": "InBi", "space_group": "F-43m", "share_of_atoms": 0.4, "formation_energy_eV_per_atom": -0.04, "structure_is_from": "the Materials Project"}, {"formula": "Sn", "share_of_atoms": 0.05}], "energy_above_that_mixture_meV_per_atom": 54}, "notes_on_the_results": {"notes": ["The InBi in the mixture lies 13 meV per atom below a measured form, which is in space group P4/nmm (COD 9008957).", "No moments survive from a start with parallel spins."], "on_the_method": {"known_error": "On compounds with a large volume per atom in our tests, it missed measured formation enthalpies by 0.06 eV per atom and volumes by 1.7% on average. Its competing phases and elements may have used any of our builds. Put on one zero, their energies agreed within 0.13 meV per atom in nine of ten, but about one magnetic run in fifty ended in another state."}}, "run_times": {"relaxation_and_ground_state": ["The learned potential PET-MAD, first guess at the structure, which DFT may not use (20 atoms): 11 s on 4 vCPUs (Intel Xeon).", "r²SCAN+rVV10 single point, 2 runs (20 atoms): 25 s (64 k-points, light settings) and 52 s (25 k-points, spin-polarised) on 4 vCPUs (Intel Xeon).", "r²SCAN+rVV10 single point (20 atoms, 64 k-points, spin-polarised, light settings): 12 s on 16 vCPUs (Intel Xeon).", "r²SCAN+rVV10 relaxation, 2 runs (20 atoms): 31 s (64 k-points, 9 steps) and 2.2 min (392 k-points, 6 steps) on 16 vCPUs (Intel Xeon).", "r²SCAN+rVV10 single point with band energies (20 atoms, 98 k-points, bands at 90 k-points): 32 s on 16 vCPUs (Intel Xeon).", "r²SCAN+rVV10 single point with density of states (20 atoms, 36 k-points, 288-point k-mesh for the density of states): 28 s on 16 vCPUs (Intel Xeon).", "r²SCAN+rVV10+SOC single point with density of states (20 atoms, 36 k-points, 288-point k-mesh for the density of states): 45 s on 16 vCPUs (Intel Xeon).", "Together these used 81 vCPU-minutes."]}}